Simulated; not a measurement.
{"what": "The passage of one Cs atom through monolayer 1H-MoSe₂ with two Se vacancies, one in each face and as close as they can be.", "series": ["Metals through monolayer 1H-MoSe₂ with two Se vacancies, one in each face and as close as they can be (the metal changes)", "Cs through openings in monolayer 1H-MoSe₂ (the opening changes)", "Cs through sheets with two chalcogen vacancies, one in each face and as close as they can be (the sheet changes)"], "method": "Plane-wave PAW DFT in our DFT code, with a smooth cutoff about 450 eV, Gaussian smearing of 0.01 eV, a dipole correction and a search for lower electronic states at each minimum and top. Structures, and every value that names no other method, are from r²SCAN+rVV10 on Γ alone, at its own lattice constant. The values of HSE06+rVV10, rev-vdW-DF2, RPBE are single points at those structures, and not their own minima or saddles. HSE06's rVV10 has our DFT code's own fitted damping. RPBE has no dispersion. Each value under energies includes the change that r²SCAN+rVV10 gave on a Γ-centred 3×3 k-mesh. The periodic cell is neutral, with one guest, and the sheet free-standing, with no substrate, metal film or field. Energies are static, with no zero-point or thermal terms, and with collinear spin and no spin–orbit coupling.", "search": "The learned potential PET-MAD-S 1.6 proposed the structures: it dropped the atom on up to ten spots of each face (or of one, where they're alike) and put it at 16 random places in the sheet, all within 2.5 Å of the defect's middle, and relaxed 14 ways through, of which 3 had their minima relaxed in DFT. The minima and tops given here were then relaxed in r²SCAN+rVV10, with every atom free and the cell fixed, the tops by a climbing elastic band. The atom was also dropped into the widest channel in r²SCAN+rVV10 itself. The path is the lowest over all those hops, which may be joined through copies by symmetry. Hops that looked far lower than the highest weren't climbed. No path was tried on which the atom stays behind in place of one of the sheet's, so a lower route may exist.", "lab_check": "The barriers are unchecked, as we found no measured one for a metal's passage through a known opening. Against related measurements, mostly on supported sheets or bulk crystals, r²SCAN+rVV10 missed two of our marks. Taking a top under the free atom's energy plus 0.3 eV as passable, it gave 4 of 5 reported outcomes (3 of them inferred with DFT's help), but not the only one that was blocked, Au at bilayer silica. For K on graphene it gave a binding 46% (0.46 eV) stronger, and a height just over 7% lower, than those on graphite, against marks of 25% and 7%. It met our marks on 6 bond lengths in graphene's holes (1.2% off on average; 4 are EXAFS fits of N-doped carbon powders) and on adatoms' sites and magnetism (5 of 6 right, but not Co's site).", "known_errors": "The search can miss a lower path or minimum. A second one, with other random starts and twice the effort, moved 5 of 58 random cases' barriers by over 0.1 eV: one down by 0.4 eV (53%), and four up by 8 to 14%. Another learned potential led DFT to a barrier over 0.1 eV lower in 2 of 27 (by 4 to 5%), and to such a deeper minimum in 1 of 28 (by 7% of its binding). Cells about twice as large moved 10 barriers by 0.05 eV on average (1.5% of their mean, but 45% of the smallest), and their binding energies by up to 7%, though the cases that depend most on the k-mesh weren't among them. In 4 cases VASP, on the same structures, differed by up to 0.02 eV in the barrier (at most 8%) and up to 0.13 eV in the binding energy (29% of that one).", "definitions": "A minimum counts if the guest has pulled none of the sheet's atoms from its place and lies within 3.3 Å of the defect's axis, or else only where no other was found. A landing is the lowest such one that an atom dropped from that side relaxed into, which can lie within the sheet, or at which the proposed paths stopped at over 2.2 Å from the middle on that side, if the way from there has the same top. A barrier is the path's top over that landing, so it leaves out the energy to get away again afterwards. The binding energy is the free atom's and the empty sheet's, less that of the deepest minimum that counts, which needn't lie on the path. A height is over the sheet's middle plane, as that lies about the atom. The solid metal is bcc Cs.", "empty_sheet": {"cell": "Mo27Se52", "unstrained_lattice_constant_A": 3.304, "faces_are_alike": true, "widest_straight_channel_radius_to_the_nuclei_A": 1.78, "cell_moment_muB": {"r²SCAN+rVV10": 0.0, "HSE06+rVV10": 0.0, "rev-vdW-DF2": 0.0, "RPBE": 0.0}, "highest_filled_and_lowest_empty_level_from_the_upper_vacuum_eV": {"r²SCAN+rVV10": [-5.6, -4.43], "HSE06+rVV10": [-5.84, -4.25]}, "about": "This is the lowest form that was found from starts near the plain cut. One whose atoms have hopped to other sites could be lower.", "largest_move_as_the_opening_relaxed_A": 0.28}, "free_atom_moment_muB": {"r²SCAN+rVV10": 1.0, "HSE06+rVV10": 1.0, "rev-vdW-DF2": 1.0, "RPBE": 1.0}, "outcome": "In r²SCAN+rVV10 the cell's moment is 1 μB at the upper landing and 3 at the top, so the barrier assumes that the spin changes freely on the way.", "energies": {"barrier_from_above_eV": {"r²SCAN+rVV10": 5.4, "HSE06+rVV10": 4.1, "rev-vdW-DF2": 5.71, "RPBE": 6.24}, "binding_energy_eV": {"r²SCAN+rVV10": 2.97, "HSE06+rVV10": 3.06, "rev-vdW-DF2": 2.55, "RPBE": 2.03}, "top_over_the_free_atom_eV": {"r²SCAN+rVV10": 2.42, "HSE06+rVV10": 1.04, "rev-vdW-DF2": 3.16, "RPBE": 4.21}, "deepest_minimum_over_the_solid_metal_eV": {"r²SCAN+rVV10": -2.19}, "top_over_the_solid_metal_eV": {"r²SCAN+rVV10": 3.2}, "deepest_minimum_over_an_adatom_on_the_perfect_sheet_eV": {"r²SCAN+rVV10": -1.14, "HSE06+rVV10": -1.25, "rev-vdW-DF2": -1.08, "RPBE": -1.03}, "top_over_an_adatom_on_the_perfect_sheet_eV": {"r²SCAN+rVV10": 4.26, "HSE06+rVV10": 2.86, "rev-vdW-DF2": 4.63, "RPBE": 5.22}}, "agreement": {"barrier_from_above": "The 4 functionals span 2.14 eV (40% of r²SCAN+rVV10's value), and agree on the sign.", "binding_energy": "The 4 functionals span 1.03 eV (35% of r²SCAN+rVV10's value), and agree on the sign.", "top_over_the_free_atom": "The 4 functionals span 3.17 eV (131% of r²SCAN+rVV10's value), and agree on the sign."}, "rates": {"about": "log₁₀ of the passages a second of an atom at the upper landing, by Arrhenius's law with an assumed, and not calculated, attempt frequency of 10¹³ per second. It leaves out getting away on the far side, and the atom's leaving by easier ways.", "at_100_C": {"r²SCAN+rVV10": -59.9, "HSE06+rVV10": -42.4, "rev-vdW-DF2": -64.1, "RPBE": -71.3, "spread_in_decades": 28.9}, "at_400_C": {"r²SCAN+rVV10": -27.4, "HSE06+rVV10": -17.7, "rev-vdW-DF2": -29.7, "RPBE": -33.7, "spread_in_decades": 16.0}}, "landing_from_above": {"height_A": 3.77, "nearest_neighbours_A": {"Se": [3.79, 3.79, 3.8, 3.8, 3.83, 3.84], "Mo": [4.09, 4.13, 4.13]}, "guest_hirshfeld_moment_muB": 0.0, "guest_bader_charge_e": 0.86, "largest_move_of_a_sheet_atom_A": 0.11, "cell_moment_muB": {"r²SCAN+rVV10": 1.0, "HSE06+rVV10": 1.0, "rev-vdW-DF2": 1.0, "RPBE": 1.0}, "highest_filled_and_lowest_empty_level_from_the_upper_vacuum_eV": {"r²SCAN+rVV10": [-4.15, -3.56], "HSE06+rVV10": [-4.55, -3.39]}}, "top_of_the_path": {"height_A": 0.7, "nearest_neighbours_A": {"Mo": [2.83, 3.29, 3.3, 3.93, 4.12, 4.14], "Se": [3.4, 3.42, 3.56, 3.58, 3.76, 3.81]}, "guest_hirshfeld_moment_muB": 0.16, "guest_bader_charge_e": 0.67, "sheet_bonds_opened": ["Mo–Mo from 2.82 to 5.79 Å", "Mo–Mo from 2.82 to 5.10 Å", "Mo–Mo from 2.82 to 5.04 Å"], "sheet_bonds_made": ["Mo–Mo from 3.49 to 2.53 Å", "Mo–Mo from 3.49 to 2.52 Å", "Mo–Se from 4.40 to 2.65 Å", "Mo–Se from 4.40 to 2.68 Å", "Mo–Se from 4.40 to 2.66 Å", "Mo–Se from 4.40 to 2.69 Å", "Mo–Mo from 3.49 to 2.52 Å", "Mo–Mo from 3.49 to 2.53 Å"], "largest_move_of_a_sheet_atom_A": 1.73, "cell_moment_muB": {"r²SCAN+rVV10": 3.0, "HSE06+rVV10": 3.0, "rev-vdW-DF2": 1.0, "RPBE": 3.0}, "highest_filled_and_lowest_empty_level_from_the_upper_vacuum_eV": {"r²SCAN+rVV10": [-4.67, -4.46], "HSE06+rVV10": [-5.02, -4.34]}, "energy_of_bending_the_sheet_alone_eV": 4.49}, "path": {"about": "From above to below, in r²SCAN+rVV10, without the finer mesh. Energies count from the landing from above, and the images' include the smearing's entropy.", "steps": [{"minimum_eV": 0.0, "height_A": 3.77, "nearest_neighbours_A": {"Se": [3.79, 3.79, 3.8, 3.8, 3.83, 3.84], "Mo": [4.09, 4.13, 4.13]}}, {"hop": "climbed", "top_eV": 5.38, "images_height_A": [3.77, 3.61, 3.45, 3.22, 2.33, 0.7, -0.42, -1.98, -3.2], "images_eV": [0.0, 2.23, 2.76, 4.32, 4.46, 5.38, 5.36, 4.76, 4.08], "images_cell_moment_muB": [1.0, 1.0, 1.0, 3.0, 1.0, 3.0, 3.0, 3.0, 3.0]}, {"minimum_eV": 4.08, "height_A": -3.2, "nearest_neighbours_A": {"Se": [3.64, 3.64, 3.7, 3.7, 3.74, 3.74], "Mo": [3.92]}}, {"hop": "climbed", "top_eV": 4.42, "images_height_A": [-3.2, -3.3, -3.35, -3.64, -3.64, -3.77], "images_eV": [4.08, 4.42, 3.09, 2.56, 1.34, 0.0], "images_cell_moment_muB": [3.0, 3.0, 1.0, 1.0, 1.0, 1.0]}, {"minimum_eV": 0.0, "height_A": -3.77, "nearest_neighbours_A": {"Se": [3.79, 3.79, 3.8, 3.8, 3.83, 3.84], "Mo": [4.09, 4.13, 4.13]}}], "crosses_this_far_from_the_axis_A": 0.3, "higher_paths_tops_eV": [6.0, 6.0]}, "structures": {"about": "Cartesian positions in Å, from r²SCAN+rVV10, of the guest and of 24 of the sheet's atoms about its way.", "cell": [[14.866, 8.583, 0.0], [-14.866, 8.583, 0.0], [0.0, 0.0, 17.0]], "empty": ["Mo 3.24 -1.87 0.00", "Mo 1.41 0.81 0.00", "Se 3.15 0.02 1.65", "Se 3.15 0.02 -1.65", "Mo 4.89 0.96 0.00", "Mo -1.41 0.81 0.00", "Mo -3.28 3.76 0.00", "Se -1.59 2.72 1.65", "Se -1.59 2.72 -1.65", "Mo 0.00 3.74 0.00", "Se 1.59 2.72 1.65", "Se 1.59 2.72 -1.65", "Mo 3.28 3.76 0.00", "Mo -1.62 -4.72 0.00", "Mo -3.24 -1.87 0.00", "Se -1.56 -2.74 1.65", "Se -1.56 -2.74 -1.65", "Mo 1.62 -4.72 0.00", "Mo 0.00 -1.63 0.00", "Se 1.56 -2.74 1.65", "Se 1.56 -2.74 -1.65", "Mo -4.89 0.96 0.00", "Se -3.15 0.02 1.65", "Se -3.15 0.02 -1.65"], "landing_from_above": ["Cs 0.00 0.02 3.76", "Mo 3.28 -1.88 0.00", "Mo 1.50 0.76 -0.01", "Se 3.21 0.01 1.66", "Se 3.22 0.01 -1.67", "Mo 4.92 0.96 0.00", "Mo -1.50 0.75 -0.01", "Mo -3.29 3.76 0.00", "Se -1.60 2.71 1.63", "Se -1.60 2.72 -1.64", "Mo 0.00 3.75 0.00", "Se 1.60 2.71 1.63", "Se 1.60 2.72 -1.64", "Mo 3.29 3.76 0.00", "Mo -1.62 -4.70 0.00", "Mo -3.28 -1.88 0.00", "Se -1.57 -2.72 1.64", "Se -1.57 -2.72 -1.65", "Mo 1.62 -4.70 0.00", "Mo 0.00 -1.57 -0.01", "Se 1.57 -2.72 1.64", "Se 1.57 -2.72 -1.65", "Mo -4.92 0.96 0.00", "Se -3.21 0.01 1.66", "Se -3.21 0.00 -1.67"], "top_of_the_path": ["Cs 0.02 0.25 0.73", "Mo 3.36 -2.06 0.00", "Mo 2.90 1.68 0.05", "Se 3.42 -0.16 1.70", "Se 3.33 -0.13 -1.63", "Mo 5.21 0.63 0.00", "Mo -2.89 1.67 0.06", "Mo -3.19 4.18 0.02", "Se -1.62 3.07 1.75", "Se -1.56 2.98 -1.62", "Mo -0.01 4.11 0.05", "Se 1.61 3.07 1.74", "Se 1.55 2.98 -1.61", "Mo 3.19 4.18 0.02", "Mo -1.78 -4.78 -0.02", "Mo -3.35 -2.06 0.00", "Se -1.77 -2.96 1.75", "Se -1.77 -2.94 -1.76", "Mo 1.77 -4.77 -0.02", "Mo -0.04 -2.49 -0.01", "Se 1.75 -2.94 1.73", "Se 1.75 -2.92 -1.74", "Mo -5.19 0.63 0.00", "Se -3.41 -0.16 1.71", "Se -3.32 -0.12 -1.63"]}, "run_times": ["relaxation with r²SCAN+rVV10 in our DFT code (3 atoms): 7 s on 8 vCPUs (AMD EPYC).", "starting structures, relaxed by the learned potential PET-MAD-S 1.6 (79 atoms): 41 s on 4 vCPUs (AMD EPYC).", "r²SCAN+rVV10 relaxations in our DFT code, with searches for lower electronic states, 18 runs (79 to 80 atoms): 153 to 745 s each on 16 vCPUs (AMD EPYC, Intel Xeon).", "a search for resting places and paths, by the learned potential PET-MAD-S 1.6 (80 atoms): 1,349 s on 8 vCPUs (AMD EPYC).", "r²SCAN+rVV10 climbing elastic band in our DFT code, with a search for lower electronic states at its top, 4 runs (80 atoms): 2,969 to 6,093 s each on 16 vCPUs (AMD EPYC, Intel Xeon).", "single points in our DFT code, with searches for lower electronic states, by r²SCAN+rVV10, rev-vdW-DF2, RPBE, 4 runs (1 to 80 atoms): 65 to 4,211 s each on 16 vCPUs (AMD EPYC, Intel Xeon).", "HSE06+rVV10 single point in our DFT code, started from r²SCAN+rVV10's, with searches for lower electronic states, 2 runs (80 atoms): 54 to 102 s each on one H100.", "single points in our DFT code, with searches for lower electronic states, by r²SCAN+rVV10 (79 atoms): 219 s on 16 vCPUs (AMD EPYC).", "HSE06+rVV10 single point in our DFT code, started from r²SCAN+rVV10's, with searches for lower electronic states, 2 runs (1 to 79 atoms): 26 to 49 s each on one H200.", "r²SCAN+rVV10 relaxation of the solid metal in our DFT code (1 atoms): 25 s on 8 vCPUs (Intel Xeon)."]}